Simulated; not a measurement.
{"formula": "In0.5Dy0.5TaO4", "space_group": "P2/c", "property": "random alloy", "of": {"alloy": "In1-xDyxTaO4", "x": 0.5}, "method": {"name": "r²SCAN on a special quasirandom cell of 120 atoms, at 0 K and without the entropy of mixing; the gap is HSE06's without spin–orbit coupling, self-consistent on one k-point, plus what a dense mesh adds in the end members, and with degenerate band edges averaged", "program": "Our DFT code, and icet 4.0 for the arrangement"}, "notes": ["Real 4f levels can lie within the gap, and absorb light below it.", "In our tests two codes' mixing energies differed by up to 1.3 meV per atom, which here would be 0.03 eV in the interaction parameter.", "Holding 4f in the core leaves false steps in volume: in our tests on insulators it was about 2% too large with Pr or Nd and 1 to 2% too small with Dy to Tm, against about 0.5% too large with La, Y or Lu. So the end members' difference in size, and the mixing energy that comes from it, can be far off where that difference is small.", "The distances are means over each shared site's 6 nearest atoms.", "Dy is calculated as trivalent, with its 4f electrons held in the core, so their moment and levels are left out. Its PAW file is pslibrary's, regenerated with an added f projector that was set by agreement with VASP.", "Holding 4f in the core leaves false steps in formation energy from one lanthanide to the next. In our tests against measurement, and relative to La₂O₃, the sesquioxides in plain r²SCAN are bound too weakly by 0.4 eV for each Pr, 0.25 for Nd and 0.1 for Sm, and too strongly by up to 0.1 for Tb to Er and 0.2 for Tm. Gd's and Lu's, with 4f in the valence, are 0.15 and 0.2 too weak on that scale. The steps are smaller in alloys. A frozen 4f shell overstates the lanthanides' contraction. In our r²SCAN tests against measured cells, insulators' volumes were typically 2% too large with Pr or Nd and 1 to 2% too small with Dy to Tm, against 0.5% too large with Y, La or Lu.", "Coordinates of k are in the reciprocal axes of the conventional cell."], "caution": "Some of these results are doubtful; see the notes after them.", "values": {"band_gap_eV": 5.49, "band_gap_with_spin_orbit_eV": null, "gap_type": null, "bowing_at_this_x_eV": null, "end_members_gaps_in_this_structure_eV": {"InTaO4": 5.32}, "mixing_energy_meV_per_atom": 16.5, "interaction_parameter_eV_per_shared_site": 0.395, "formation_energy_eV_per_atom": -3.093, "density_g_per_cm3": 8.6, "volume_Å3_per_atom": 12.34, "volume_above_vegards_law_percent": 1.5, "mean_nearest_neighbour_distances_Å": {"In–O": 2.18, "Dy–O": 2.28}}, "structure": {"cell": {"a": 4.988, "b": 5.713, "c": 5.207, "beta": 93.37}, "sites": [[{"In": 0.5, "Dy": 0.5}, "2e", 0, 0.1999, 0.25], ["Ta", "2f", 0.5, 0.6811, 0.25], ["O", "4g", 0.2432, 0.1108, 0.602], ["O", "4g", 0.2843, 0.4077, 0.0435]], "relaxed_in": "r²SCAN", "starting_structure": "one between the relaxed InTaO4 and DyTaO4, both begun in the structure of InTaO4, which is a measured one from the Crystallography Open Database"}, "ground_state": {"method": "r²SCAN", "program": "our DFT code", "energy_above_hull_meV_per_atom": 16}, "notes_on_the_results": {"notes": ["Those differ slightly, which adds to the error of any difference between the runs, and can by itself fail a check.", "The conduction bottom has only 40% of its weight near k = (0.13, 0, 0.45), unlike an end member's, so the gap counts as neither direct nor indirect. It may be narrower in a larger cell.", "The gap with spin–orbit coupling isn't given, since our DFT code can't add it with the PAW data that hold the 4f electrons of Dy in the core.", "The bowing has no value, since the end members' structures differ too much. Taken as they stand, the gaps would give 1.80 eV.", "That figure is of the gap from near k = (0.33, 0, −0.26) to near k = (0.13, 0, 0.45), which is 5.32 eV in InTaO4 and 6.56 in DyTaO4.", "In the form that it relaxes to, DyTaO4 has a gap of 5.69 eV.", "DyTaO4 keeps this space group, but differs much from InTaO4 in its atoms' places or its cell's shape, and the mixing energy and Vegard's law are taken from that form.", "The structure is the supercell's average, in InTaO4's symmetry, and the atoms lie up to 0.26 Å from its sites. A learned potential took the relaxation's first steps, and DFT finished it.", "The formation energy is relative to hcp Dy (taken without spin, though weak 5d moments would lower that metal by about 20 meV per atom in r²SCAN with 4f frozen), tetragonal In, bcc Ta and O₂ molecules."], "on_the_method": {"known_error": "In our tests on 35 oxides of early transition metals to which it gave over 4 eV, HSE06's gap was always wider than the measured one, mostly an edge of absorption, by 1.0 eV on average."}}, "run_times": {"this_property": ["Our DFT code, r²SCAN single point, 3 runs (12 atoms): from 5 s (48 k-points) to 14 s (72 k-points, spin-polarised) on 4 vCPUs (Intel Xeon), summing to 30 s.", "Our DFT code, r²SCAN relaxation (12 atoms, 72 k-points, 6 steps): 8 s on 4 vCPUs (Intel Xeon).", "Our DFT code, r²SCAN single point with band energies (12 atoms, 72 k-points, bands at 149 k-points): 15 s on 16 vCPUs (Intel Xeon).", "Our DFT code, r²SCAN single point with band energies, 2 runs (12 atoms, 72 k-points): 6 s (bands at 20 k-points) and 7 s (bands at 21 k-points) on 4 vCPUs (Intel Xeon).", "Our DFT code, r²SCAN+SOC single point with band energies (12 atoms, 48 k-points, bands at 16 k-points): 6 s on 16 vCPUs (AMD EPYC).", "The learned potential PET-OMat, first guess at the structure, which DFT may not use (12 atoms): 6 s on 4 vCPUs (AMD EPYC).", "Our DFT code, r²SCAN single point, 5 runs (12 atoms): from 7 s (80 k-points) to 21 s (54 k-points, spin-polarised) on 4 vCPUs, summing to 71 s.", "Our DFT code, r²SCAN relaxation, 3 runs (12 atoms): from 17 s (48 k-points, 2 steps) to 31 s (36 k-points, 9 steps) on 4 vCPUs (Intel Xeon), summing to 72 s.", "Our DFT code, r²SCAN relaxation (120 atoms, 2×2×2 k-mesh, 6 steps): 2.5 min on 16 vCPUs (Intel Xeon).", "Our DFT code, r²SCAN single point with band energies, 2 runs: 11 s (12 atoms, 72 k-points, bands at 148 k-points) and 70 s (120 atoms, 1 k-point, bands at 10 k-points) on 16 vCPUs (Intel Xeon).", "Our DFT code, r²SCAN single point with band energies, 2 runs (12 atoms, 72 k-points): 15 s (bands at 44 k-points) and 17 s (bands at 39 k-points) on 4 vCPUs (Intel Xeon).", "The learned potential PET-OMat, relaxations of the shaken end members, with the choice of their supercell (120 atoms): 38 s on 4 vCPUs (AMD EPYC).", "Our DFT code, HSE06 single point with band energies, 2 runs (12 atoms, bands at 8 k-points): 20 s (36 k-points) and 20 s (10 k-points) on 16 vCPUs (Intel Xeon).", "Our DFT code, HSE06 single point with band energies, 2 runs (12 atoms, bands at 8 k-points): 56 s (40 k-points) and 2.0 min (10 k-points) on 16 vCPUs (Intel Xeon).", "icet and the learned potential PET-OMat, search for a special quasirandom structure, and its relaxation to start DFT from (120 atoms): 52 s on 4 vCPUs (AMD EPYC).", "Our DFT code, HSE06 single point with unfolded bands (120 atoms, 1 k-point, bands at 8 k-points): 93 min on 16 vCPUs (Intel Xeon).", "Together these used 27 vCPU-hours.", "Of these, the runs added for a random alloy's supercell (methods run: r²SCAN, a learned potential, HSE06) used 27 vCPU-hours.", "A calculation may also rest on runs that weren't added for it.", "Its runs, timed or not, include those on its pure end members."]}}